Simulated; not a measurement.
{"formula": "Y5PdIn4", "space_group": "P4/mmm", "property": "magnetic moments under pressure", "method": {"name": "r²SCAN, from cells of slightly less and more volume with the shape and atoms relaxed, at 0 K", "program": "dft", "known_error": "In our tests of r²SCAN on three strongly magnetic metals, the net moment's fall with pressure was within 12% of the measured one in two of them, but three times too small in YFe₂, and in 29 crystals whose d ln m/d ln V was 1 or more, another meta-GGA found no magnetic order in half, and typically differed by a factor of two in the rest."}, "caution": "The crystal's structure or ground state is in some doubt; see the notes after the results.", "values": {"log_moment_slope_with_log_volume": 0.39, "hydrostatic_bulk_modulus_GPa": 66.5}, "structure": {"cell": {"a": 3.514, "c": 20.611}, "sites": [["Y", "1a", 0, 0, 0], ["Y", "2g", 0, 0, 0.2084], ["Y", "2g", 0, 0, 0.4165], ["Pd", "1d", 0.5, 0.5, 0.5], ["In", "2h", 0.5, 0.5, 0.1042], ["In", "2h", 0.5, 0.5, 0.3119]], "relaxed_in": "r²SCAN", "starting_structure": "a calculated one from the Alexandria database"}, "ground_state": {"method": "r²SCAN", "program": "dft", "energy_above_hull_meV_per_atom": 46, "magnetic_order": "antiferromagnetic", "kind_of_order_is_decided_in_this_method": false}, "notes_on_the_results": {"notes": ["With 2% less and more volume (steps of 0.02 in ln V), and the shape and atoms relaxed, in the same magnetic order, the pressure changes by +1.39 and −1.27 GPa, which is a bulk modulus of 66.5 GPa. Each 1% of volume changes a by 0.35% and c by 0.30%.", "The integral of the spin density's size, which is 0.10 μB per atom, changes by −0.76% when squeezed and by +0.78% when stretched, so d ln m/d ln V is 0.39.", "The remaining notes are on the crystal's structure and ground state.", "The magnetic order is undecided, since the lowest states are too close to rank with confidence. DFT often gives a metal weak moments that the real one lacks, so this one's may not be real."]}, "run_times": {"this_property": ["r²SCAN relaxation in a fixed cell, 5 runs (20 atoms, 196 k-points, spin-polarised): from 33 s (1 step) to 71 s (3 steps) on 16 vCPUs (AMD EPYC), summing to 4.3 min."]}}